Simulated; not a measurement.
{"formula": "BaAl2H8", "space_group": "R-3m", "property": "effective masses", "method": {"name": "r²SCAN without spin–orbit coupling or phonons, as the bare bands' conductivity masses, averaged over each edge's carriers at 300 K", "program": "The DFT code and BoltzTraP2 26.3.1", "known_error": "In our tests against HSE06 with spin–orbit coupling, r²SCAN's mean masses were 8% off for the electrons of 12 semiconductors and 13% off for the holes of nine, which were mostly too light."}, "notes": ["A carrier's mass is the harmonic mean over directions.", "The distance to the next band is the least at one k-point, among the states within 0.1 eV of the edge.", "Coordinates of k are in the reciprocal axes of the conventional cell.", "The remaining notes are on the crystal's structure and ground state.", "The gap in r²SCAN is typically 20 to 30% too narrow, by our tests."], "values": {"electron_mass_mₑ": 0.47, "electron_masses_by_direction_mₑ": {"in the ab plane": 0.88, "along c": 0.24}, "electron_density_of_states_mass_mₑ": 0.57, "effective_density_of_conduction_states_at_300_K_per_cm3": 1.1e+19, "conduction_bottom_at": "zone-boundary point k = (0, 0, 1.5)", "distance_to_the_next_conduction_band_eV": 0.64, "hole_mass_mₑ": 1.3, "hole_masses_by_direction_mₑ": {"in the ab plane": 0.98, "along c": 4.8}, "hole_density_of_states_mass_mₑ": 5.3, "effective_density_of_valence_states_at_300_K_per_cm3": 3.1e+20, "valence_top_at": "near k = (0.28, 0.36, 1)", "distance_to_the_next_valence_band_eV": 0.61}, "structure": {"cell": {"a": 5.182, "c": 18.701}, "sites": [["Ba", "3a", 0, 0, 0], ["Al", "6c", 0, 0, 0.2274], ["H", "6c", 0, 0, 0.1412], ["H", "18h", 0.1677, 0.8323, 0.404]], "relaxed_in": "r²SCAN", "starting_structure": "a calculated one from the Alexandria database"}, "ground_state": {"method": "r²SCAN", "program": "dft", "energy_above_hull_meV_per_atom": 39, "magnetic_order": "none"}, "run_times": {"this_property": ["r²SCAN single point with band energies, 2 runs (11 atoms, 108 k-points): 10 s (bands at 1 k-point) and 11 s (bands at 49 k-points) on 4 vCPUs (Intel Xeon).", "r²SCAN single point with band energies, 4 runs (11 atoms, 108 k-points): from 6 s (bands at 274 k-points) to 7 s (bands at 320 k-points) on 16 vCPUs (Intel Xeon), summing to 26 s.", "BoltzTraP2, band interpolation and Boltzmann transport (11 atoms, 4 bands, 542 irreducible k-points): 7 s on 4 vCPUs (AMD EPYC).", "Together these used 8.8 vCPU-minutes."]}}